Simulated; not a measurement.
{"material": "amorphous Zr₃₃Si₃₁Ti₁₉Hf₁₇ oxide", "nominal_atomic_percent": {"Hf": 5.67, "O": 66.67, "Si": 10.33, "Ti": 6.33, "Zr": 11.0}, "how_its_cells_were_made": "The learned potential PET-MAD-S 1.6 cooled 6 melts of about 100 atoms (starting temperature 3800 to 4300 K) at 84 to 95 K/ps, with its pressure corrected to DFT's, to 45% of their starting temperature, and then to 300 K in a few ps. VASP, in r²SCAN+rVV10 without spin, then relaxed each glass's atoms and volume at 0 K. Springs kept the hot anions from pairing. So fast a quench leaves more disorder than a real glass has, and the composition may really crystallise or unmix.", "cells": 6, "density": {"method": "The volume that VASP's r²SCAN+rVV10 gave after the learned potential's quench.", "known_error": "It was 4% from the measured density (root mean square) in 45 oxide glasses and dense films.", "g_per_cm3": 4.86}, "thermal_conductivity": {"method": "Calculated by the harmonic theory of Allen and Feldman, in r²SCAN+rVV10 without spin, by our plane-wave PAW DFT code. That relaxed each cell's atoms again at its volume, to 0.003 eV/Å, and found its force constants by perturbation theory, at 500 eV and Γ. They were interpolated to 4×4×4 wavevectors, with the long-ranged forces of the Born charges. A mode's diffusivity sums its couplings to the others by the heat flux, and we gave that sum's delta function a Gaussian's standard deviation of 1.2 to 1.3 meV, which is four spacings of the lower half of the modes. The modes have Bose–Einstein statistics, and the structure is frozen at every temperature. Anharmonicity, the long free paths of sound waves, any electrons' heat and a film's interfaces are left out.", "known_error": "It usually reads low, and it failed its check on films. For about 55 bulk oxide glasses at room temperature, it gave a median 0.8 of the measured value, and 0.65 to 1.1 for eight in ten. About a quarter of those were measured as diffusivities, which we multiplied by our own heat capacities. For 19 oxide and nitride films the median was 0.8 too, but that range was 0.5 to 1.6, and it predicted the changes between one laboratory's films no better than assuming none. In–Zn and In–Ga–Zn oxides read 0.45 to 0.75, and no oxide of Hf or Zr could be checked. Other temperatures are nearly unchecked, and the cold values can be much lower still, as Si₃N₄'s was at 100 K.", "numerical_tests": "In tests on three to fourteen oxide cells each, other k-points, a higher cutoff or HSE06 moved the value at 300 K by under 2%. Twice the atoms moved Al₂O₃'s by 2%, and SiO₂'s by −1 ± 8%. VASP's force constants, with our own sum, agreed within 3% in two cells.", "cautions": ["Some of these results are doubtful; see the notes after them."], "at_300_k_w_per_m_k": 0.826, "its_standard_error_over_the_cells": 0.02, "by_cell_at_300_k_w_per_m_k": {"1": 0.794, "2": 0.897, "3": 0.899, "4": 0.772, "5": 0.788, "6": 0.806}, "thermal_diffusivity_at_300_k_mm2_per_s": 0.359, "by_temperature_w_per_m_k": {"100 K": 0.392, "150 K": 0.555, "200 K": 0.675, "250 K": 0.762, "300 K": 0.826, "400 K": 0.91, "500 K": 0.959, "600 K": 0.989}, "notes_on_the_results": {"cautions": ["In cell 4, some interpolated modes away from Γ are imaginary, and are left out."]}}, "minimum_thermal_conductivity": {"method": "Cahill and Pohl's formula, for comparison, with the speeds of sound from Voigt's averages of VASP's r²SCAN+rVV10 elastic constants. For those a learned potential proposed how the ions follow a strain.", "known_error": "For about 75 oxides and nitrides, the value at 300 K was a median 1.0 times the measured one, and 0.7 to 1.6 for eight in ten. Such cells' Young's moduli average about a fifth under the measured ones, so the speeds are probably a tenth low.", "longitudinal_and_transverse_speeds_km_per_s": [5.5, 2.97], "at_300_k_w_per_m_k": 1.0, "at_high_temperature_w_per_m_k": 1.2}, "thermodynamics": {"method": "Our harmonic sums over the same r²SCAN+rVV10 modes of our DFT code, at constant volume.", "known_error": "They weren't checked against measurements. They leave out anharmonicity, expansion, the glass transition and the configurational entropy.", "heat_capacity_j_per_g_k": {"100 K": 0.178, "150 K": 0.28, "200 K": 0.361, "250 K": 0.424, "300 K": 0.473, "400 K": 0.539, "500 K": 0.58, "600 K": 0.606}, "vibrational_entropy_at_300_k_j_per_k_and_mole_of_atoms": 17.1, "zero_point_energy_mev_per_atom": 80.8}, "vibrations": {"method": "Our sums over the same harmonic r²SCAN+rVV10 modes and Allen–Feldman diffusivities of our DFT code, with the cells pooled. A participation ratio is 1 where all atoms share a mode's energy equally.", "known_error": "They weren't checked against measurements. In four cells of various glasses, VASP's wavenumbers agreed within about 5 cm⁻¹ (root mean square). So small a cell describes the lowest band poorly, and overstates a localised mode's participation ratio.", "columns": ["per cent of the modes", "their mean diffusivity in mm²/s", "per cent of the conductivity at 300 K", "their mean participation ratio at Γ", "per cent of the infrared intensity at Γ, by the Born charges of every cell"], "by_wavenumber_per_cm": {"0 to 100": [6.3, 0.667, 16.5, 0.23, 0.6], "100 to 200": [15.6, 0.44, 26.2, 0.36, 3.5], "200 to 300": [16.2, 0.356, 20.5, 0.42, 9.3], "300 to 400": [14.5, 0.295, 13.7, 0.41, 14.9], "400 to 500": [12.6, 0.278, 9.7, 0.36, 16.8], "500 to 600": [10.2, 0.265, 6.3, 0.31, 12.7], "600 to 700": [6.6, 0.273, 3.4, 0.25, 8.9], "700 to 800": [4.9, 0.222, 1.6, 0.17, 7.6], "800 to 900": [4.5, 0.167, 0.9, 0.12, 8.4], "900 to 1000": [4.8, 0.183, 0.8, 0.12, 9.2], "1000 to 1100": [3.0, 0.215, 0.4, 0.1, 6.6], "1100 to 1200": [0.7, 0.098, 0.0, 0.03, 1.3], "1200 to 1300": [0.1, 0.019, 0.0, 0.02, 0.2]}}, "dielectric_response": {"method": "Perturbation theory in r²SCAN+rVV10 by our DFT code, on a shifted 2×2×2 mesh, with the ions' part from the harmonic modes at Γ. One soft mode can dominate that part in a cell, so these are medians over every cell.", "known_error": "These weren't themselves checked against measurements. In 356 oxide cells both constants were a median 2% above those of a method in VASP, whose static constant erred by about 25% against measured oxides. That one was 1.6 to 1.8 times too high for five of nine films with much La or Zr, and only 0.4 to 0.6 of the four highest measured constants, those of Nb₂O₅, SrTa₂O₆, LaLuO₃ and a bismuth borate.", "electronic_dielectric_constant": 3.86, "static_dielectric_constant": 14.8, "mean_born_charges_e": {"Hf": 4.94, "O": -2.24, "Si": 3.65, "Ti": 4.57, "Zr": 5.03}}, "run_times": ["r²SCAN+rVV10 relaxation, perturbation theory with a field and Allen–Feldman sums in our DFT code, 6 runs (99 to 102 atoms): 523 to 654 s each on 16 vCPUs (AMD EPYC)."]}